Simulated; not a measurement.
{"material": "amorphous Ho₂O₃ on monolayer WSe₂", "family": "amorphous insulators on monolayer channels", "design": {"channel": "WSe2", "host": "Ho", "guest": null, "share": 0.4, "nitrogen": 0}, "what": "one periodic stack of amorphous Ho₂O₃ and monolayer WSe₂, with two interfaces", "formula": "Ho46W12H8O73Se24", "method": "A stack is periodic, with one perfect trigonal prismatic sheet of 12 formula units between the two faces of a film of the insulator. The film was melted and quenched alone by the learned potential PET-MAD, with every mass set to 25 u, and four hydrogens on each face, which extra anions balance (two H₂O in an oxide). Restraints kept it within 21 Å, the anions apart, and each hydrogen on an anion near its face. That potential, with D3's dispersion, laid the sheet on the film and set the stack's height. Then r²SCAN+rVV10 relaxed its atoms for up to about eight steps at Γ, and r²SCAN at one other k-point lined up the sheet and the film's middle by the potentials at their atoms. The insulator's edges are medians over 6 cells of the glass alone, which PET-MAD quenched and r²SCAN relaxed. They are from PBE0 with 1/ε∞ of exact exchange, in one snapshot of PET-MAD's zero-point and 300 K vibrations. The sheet is cut from the 2H crystal, as r²SCAN+rVV10 relaxes that. Its edges are the free sheet's in HSE06, each moved as spin–orbit coupling moves r²SCAN's. The code is our DFT code, but for the crystal, the spin–orbit shifts and the glass's ε∞, which are VASP's.", "check_against_measurements": {"summary": "This method failed its check, against 20 barriers for holes by photoemission on MoS₂ and WS₂ of one or more layers. A change of insulator was 1.31 eV off (root mean square), where 0.5 was allowed and predicting no change gives 1.28. The values were 1.0 eV off, and the worst, one each of TiO₂ and ZnO, 2.5 eV. Three changes of channel on silica were 0.95 eV off, against 0.57. Six conduction edges by internal photoemission were from 0.4 eV too low to 1.4 eV too high. These figures are from before hydrogen was tethered to the anions in the melt. The channel's gap, which the barrier for electrons subtracts, is unchecked, as are the density, the permittivity and the bonds.", "properties": {}}, "known_limit": "Where our DFT code holds a lanthanide's 4f shell in the core, it uses pslibrary's PAW files with an added f projector. That projector was set by agreement with VASP, so a repeat in VASP isn't wholly independent.", "caveats": ["The barriers rest on the dipoles of the film's faces, which the potential and the assumed amount of hydrogen set, and the standard errors leave that out. The potential feels no long-range field, and nothing keeps a film unpolarised. So a stack's barriers are for the film's middle, between faces whose own can differ by 2 eV. An insulator that is grown on a sheet may meet it quite differently, and its screening of the sheet's gap isn't included.", "A stack has a gap if r²SCAN gives it over 0.3 eV at its one k-point. The others are averaged in, and the mean is unsound if they are the majority.", "The learned potential treated Ho as Y. DFT has Ho with its 4f shell in the core, so the edges leave out any 4f levels.", "By our own rule, a cell is partly crystallised if its cations' strongest Bragg peak is over half a perfect crystal's. Glassy ones have 0.15 to 0.4 of it, and some lie between.", "The hybrid's gaps of these glasses can miss those of real films by about 2 eV either way. Silica's is 9.9 eV against a measured 8.9 (Afanas'ev and Stesmans, 2000).", "The quick quench leaves defects in some films, such as molecules of water, or silicon with under four anions."], "this_stack": {"electron_barrier_ev": 2.714, "hole_barrier_ev": 0.767, "r2scan_gap_at_one_k_point_ev": 1.17}, "mean_of_all_stacks": {"electron_barrier_ev": 2.471, "hole_barrier_ev": 1.01, "percent_with_a_gap": 100.0}, "partly_crystallised": false, "strongest_bragg_peak_of_the_cations": 0.419, "closest_pair_across_without_hydrogen": {"atoms": "Se–O", "angstrom": 3.07}, "hydrogens_on_no_anion": 0, "oxygens_with_two_or_more_hydrogens": 0, "quench_ps": 15.0, "structure_from_learned_potential": {"lattice_angstrom": [[11.424, 0.0, 0.0], [-5.712, 9.894, 0.0], [0.0, 0.0, 24.472]], "sites_fractional": [["W", 0.1502, 0.6511, 0.0663], ["Se", 0.8157, 0.3162, 0.9981], ["Se", 0.8179, 0.3193, 0.1333], ["W", 0.317, 0.9869, 0.0672], ["Se", 0.9844, 0.651, 0.9972], ["Se", 0.9825, 0.6512, 0.1331], ["W", 0.1465, 0.1479, 0.0655], ["Se", 0.8167, 0.818, 0.9972], ["Se", 0.8158, 0.8163, 0.1332], ["W", 0.3163, 0.4859, 0.0654], ["Se", 0.9826, 0.1507, 0.997], ["Se", 0.9822, 0.1499, 0.134], ["W", 0.4849, 0.8179, 0.066], ["Se", 0.1493, 0.4841, 0.9979], ["Se", 0.1499, 0.4844, 0.1339], ["W", 0.4848, 0.3172, 0.0657], ["Se", 0.1508, 0.9844, 0.9978], ["Se", 0.148, 0.9838, 0.1341], ["W", 0.6493, 0.6513, 0.0649], ["Se", 0.3164, 0.3164, 0.9991], ["Se", 0.3142, 0.3154, 0.1313], ["W", 0.8171, 0.9843, 0.0656], ["Se", 0.4823, 0.6513, 0.997], ["Se", 0.4835, 0.6511, 0.1333], ["W", 0.6498, 0.1507, 0.0666], ["Se", 0.3188, 0.8217, 0.0008], ["Se", 0.3176, 0.8178, 0.1339], ["W", 0.8163, 0.4845, 0.0654], ["Se", 0.484, 0.1505, 0.9986], ["Se", 0.4845, 0.1527, 0.1352], ["W", 0.9835, 0.8184, 0.0653], ["Se", 0.6497, 0.4838, 0.9972], ["Se", 0.6501, 0.4854, 0.1327], ["W", 0.9835, 0.317, 0.0658], ["Se", 0.6502, 0.9849, 0.998], ["Se", 0.6505, 0.9835, 0.1336], ["O", 0.4303, 0.2594, 0.5409], ["Ho", 0.7278, 0.8232, 0.4913], ["O", 0.0502, 0.9231, 0.6631], ["O", 0.6237, 0.5544, 0.6668], ["Ho", 0.9397, 0.696, 0.2712], ["Ho", 0.3488, 0.0355, 0.5622], ["Ho", 0.0164, 0.1135, 0.2891], ["Ho", 0.9087, 0.3726, 0.2643], ["O", 0.0525, 0.7661, 0.3656], ["Ho", 0.211, 0.1308, 0.6972], ["O", 0.7939, 0.4869, 0.2409], ["Ho", 0.0183, 0.8043, 0.7424], ["O", 0.9497, 0.0795, 0.373], ["O", 0.1196, 0.9201, 0.5493], ["O", 0.4128, 0.3083, 0.7165], ["Ho", 0.8581, 0.1508, 0.6876], ["O", 0.0806, 0.5994, 0.4432], ["O", 0.5443, 0.0504, 0.8091], ["Ho", 0.6106, 0.9124, 0.7777], ["O", 0.6353, 0.9989, 0.3769], ["O", 0.6723, 0.3214, 0.6829], ["O", 0.6984, 0.415, 0.5722], ["O", 0.4919, 0.1724, 0.4268], ["Ho", 0.0972, 0.7733, 0.62], ["O", 0.1459, 0.225, 0.5431], ["O", 0.8761, 0.464, 0.7902], ["O", 0.1934, 0.7691, 0.6971], ["O", 0.3839, 0.7759, 0.7802], ["Ho", 0.3861, 0.7468, 0.537], ["O", 0.889, 0.0381, 0.4997], ["O", 0.0382, 0.3335, 0.4354], ["O", 0.2271, 0.5184, 0.5266], ["O", 0.4379, 0.4957, 0.7916], ["O", 0.2519, 0.6973, 0.8853], ["Ho", 0.4914, 0.9777, 0.4448], ["Ho", 0.3694, 0.2782, 0.8093], ["O", 0.1635, 0.8103, 0.2472], ["O", 0.9329, 0.6091, 0.685], ["O", 0.2865, 0.0308, 0.759], ["Ho", 0.7451, 0.0946, 0.5482], ["Ho", 0.6135, 0.2876, 0.4955], ["Ho", 0.0237, 0.5477, 0.8575], ["O", 0.7985, 0.0005, 0.6204], ["Ho", 0.0488, 0.2697, 0.8226], ["O", 0.2498, 0.3601, 0.8725], ["O", 0.5616, 0.7518, 0.7143], ["O", 0.8339, 0.1364, 0.7782], ["O", 0.5892, 0.5817, 0.4987], ["O", 0.4688, 0.8558, 0.2824], ["Ho", 0.5219, 0.7564, 0.3576], ["O", 0.0574, 0.1757, 0.6567], ["O", 0.8114, 0.3089, 0.3445], ["O", 0.3187, 0.09, 0.8695], ["O", 0.9774, 0.3703, 0.6844], ["O", 0.5876, 0.3135, 0.7963], ["O", 0.4998, 0.5296, 0.3429], ["O", 0.0256, 0.5682, 0.3029], ["Ho", 0.0979, 0.1754, 0.4563], ["O", 0.2907, 0.597, 0.3399], ["Ho", 0.4282, 0.5186, 0.7034], ["Ho", 0.9967, 0.017, 0.5846], ["O", 0.3499, 0.4013, 0.6198], ["O", 0.5923, 0.0123, 0.6984], ["O", 0.4531, 0.4706, 0.2381], ["O", 0.9395, 0.8904, 0.2872], ["Ho", 0.2271, 0.7543, 0.324], ["Ho", 0.3634, 0.404, 0.5276], ["O", 0.0754, 0.3252, 0.2685], ["O", 0.3002, 0.3674, 0.44], ["Ho", 0.6834, 0.7693, 0.6425], ["O", 0.6997, 0.7761, 0.4001], ["Ho", 0.3654, 0.6093, 0.8342], ["Ho", 0.6337, 0.5603, 0.4119], ["Ho", 0.3323, 0.1308, 0.3694], ["O", 0.9791, 0.5931, 0.5626], ["Ho", 0.1118, 0.8243, 0.4633], ["Ho", 0.2384, 0.5265, 0.428], ["O", 0.8169, 0.7167, 0.7635], ["O", 0.2563, 0.555, 0.681], ["O", 0.7774, 0.594, 0.3408], ["O", 0.3794, 0.1168, 0.6454], ["Ho", 0.2906, 0.4217, 0.2994], ["Ho", 0.5151, 0.3419, 0.6286], ["O", 0.9179, 0.3019, 0.5815], ["O", 0.8144, 0.7887, 0.5696], ["O", 0.5083, 0.233, 0.306], ["Ho", 0.8017, 0.6101, 0.5308], ["Ho", 0.8515, 0.4298, 0.6319], ["Ho", 0.5746, 0.085, 0.3114], ["Ho", 0.3114, 0.9066, 0.8216], ["O", 0.7617, 0.1349, 0.2569], ["Ho", 0.0924, 0.5637, 0.7305], ["Ho", 0.9883, 0.4297, 0.5074], ["O", 0.9168, 0.3251, 0.8748], ["Ho", 0.609, 0.4414, 0.2835], ["Ho", 0.7218, 0.5057, 0.7439], ["Ho", 0.8368, 0.1786, 0.4026], ["O", 0.1576, 0.1951, 0.7752], ["O", 0.555, 0.0969, 0.5368], ["O", 0.416, 0.7347, 0.4328], ["O", 0.5975, 0.9032, 0.5051], ["O", 0.5819, 0.7776, 0.8526], ["O", 0.3668, 0.9575, 0.3574], ["O", 0.7868, 0.2438, 0.4786], ["Ho", 0.9247, 0.8671, 0.3777], ["Ho", 0.5034, 0.1402, 0.7248], ["Ho", 0.7401, 0.2536, 0.8215], ["O", 0.3108, 0.8319, 0.5985], ["O", 0.0983, 0.7335, 0.8081], ["O", 0.2223, 0.2086, 0.3157], ["Ho", 0.9116, 0.531, 0.3841], ["O", 0.8873, 0.7548, 0.4594], ["Ho", 0.3982, 0.7934, 0.6756], ["O", 0.1426, 0.4861, 0.806], ["O", 0.4978, 0.7326, 0.6053], ["O", 0.7576, 0.4771, 0.4513], ["O", 0.3107, 0.8789, 0.4909], ["Ho", 0.1422, 0.3752, 0.6199], ["O", 0.1421, 0.0161, 0.4224], ["H", 0.4256, 0.434, 0.2019], ["H", 0.7408, 0.0869, 0.2226], ["H", 0.4712, 0.8268, 0.2456], ["H", 0.2036, 0.9006, 0.2331], ["H", 0.2504, 0.3399, 0.9107], ["H", 0.3385, 0.1042, 0.9078], ["H", 0.6459, 0.7462, 0.8545], ["H", 0.2749, 0.7184, 0.9232]]}, "structure_after_r2scan": {"lattice_angstrom": [[11.424, 0.0, 0.0], [-5.712, 9.894, 0.0], [0.0, 0.0, 24.472]], "sites_fractional": [["W", 0.1522, 0.6314, 0.0676], ["Se", 0.8187, 0.2982, 0.999], ["Se", 0.8214, 0.3018, 0.1354], ["W", 0.3194, 0.9681, 0.0683], ["Se", 0.9867, 0.6317, 0.9983], ["Se", 0.9852, 0.6319, 0.1353], ["W", 0.1496, 0.1293, 0.066], ["Se", 0.8195, 0.7991, 0.9985], ["Se", 0.8187, 0.7976, 0.1348], ["W", 0.3191, 0.4673, 0.0664], ["Se", 0.9847, 0.1326, 0.9978], ["Se", 0.9858, 0.1321, 0.1353], ["W", 0.4881, 0.7991, 0.0675], ["Se", 0.1522, 0.4663, 0.9981], ["Se", 0.1534, 0.4658, 0.1357], ["W", 0.4877, 0.299, 0.0665], ["Se", 0.1533, 0.9647, 0.9981], ["Se", 0.1507, 0.9658, 0.1355], ["W", 0.6513, 0.6312, 0.0662], ["Se", 0.3195, 0.2985, 0.9989], ["Se", 0.3167, 0.2963, 0.1323], ["W", 0.8198, 0.9661, 0.0668], ["Se", 0.4855, 0.6331, 0.9978], ["Se", 0.486, 0.6316, 0.1352], ["W", 0.6532, 0.1323, 0.068], ["Se", 0.3214, 0.8021, 0.0021], ["Se", 0.3202, 0.7991, 0.1359], ["W", 0.8188, 0.4662, 0.0669], ["Se", 0.4871, 0.1315, 0.9993], ["Se", 0.4871, 0.1341, 0.1364], ["W", 0.9868, 0.7989, 0.0667], ["Se", 0.6528, 0.4654, 0.9978], ["Se", 0.6521, 0.4658, 0.1349], ["W", 0.987, 0.2997, 0.0668], ["Se", 0.653, 0.9665, 0.9989], ["Se", 0.6539, 0.9651, 0.1356], ["O", 0.4313, 0.2655, 0.5394], ["Ho", 0.7243, 0.8276, 0.4925], ["O", 0.0552, 0.9349, 0.6593], ["O", 0.6248, 0.564, 0.6643], ["Ho", 0.9398, 0.6953, 0.2783], ["Ho", 0.3474, 0.0418, 0.5616], ["Ho", 0.0227, 0.1156, 0.294], ["Ho", 0.9051, 0.3704, 0.2708], ["O", 0.0477, 0.7647, 0.3673], ["Ho", 0.2144, 0.1446, 0.6917], ["O", 0.7939, 0.4882, 0.2444], ["Ho", 0.0229, 0.8154, 0.7379], ["O", 0.9498, 0.0825, 0.3752], ["O", 0.1183, 0.9252, 0.5478], ["O", 0.4179, 0.3191, 0.7135], ["Ho", 0.8726, 0.1675, 0.6817], ["O", 0.0799, 0.6026, 0.4452], ["O", 0.5461, 0.0675, 0.8029], ["Ho", 0.6148, 0.9339, 0.7706], ["O", 0.633, 0.9992, 0.3817], ["O", 0.6751, 0.3314, 0.6813], ["O", 0.6988, 0.4183, 0.5716], ["O", 0.4976, 0.175, 0.4264], ["Ho", 0.0958, 0.7804, 0.6175], ["O", 0.1476, 0.2261, 0.5405], ["O", 0.8837, 0.4778, 0.7837], ["O", 0.1917, 0.7785, 0.6943], ["O", 0.3852, 0.7964, 0.7745], ["Ho", 0.3821, 0.7495, 0.5377], ["O", 0.8829, 0.0454, 0.4972], ["O", 0.0346, 0.3368, 0.4374], ["O", 0.222, 0.5189, 0.5292], ["O", 0.4229, 0.4999, 0.7895], ["O", 0.2529, 0.7045, 0.8821], ["Ho", 0.4902, 0.9806, 0.4486], ["Ho", 0.3662, 0.2871, 0.8044], ["O", 0.1609, 0.8058, 0.251], ["O", 0.9334, 0.6199, 0.6819], ["O", 0.2839, 0.0446, 0.7556], ["Ho", 0.7418, 0.098, 0.5486], ["Ho", 0.6137, 0.2922, 0.4958], ["Ho", 0.0278, 0.5598, 0.8519], ["O", 0.799, 0.0068, 0.6194], ["Ho", 0.0522, 0.2833, 0.8158], ["O", 0.2264, 0.3273, 0.8703], ["O", 0.5594, 0.758, 0.7139], ["O", 0.8348, 0.1506, 0.7713], ["O", 0.5881, 0.584, 0.4996], ["O", 0.4674, 0.8603, 0.2885], ["Ho", 0.5197, 0.7602, 0.3624], ["O", 0.0609, 0.1866, 0.6515], ["O", 0.8095, 0.3078, 0.3496], ["O", 0.327, 0.1038, 0.8659], ["O", 0.9859, 0.3855, 0.6816], ["O", 0.5919, 0.3313, 0.7931], ["O", 0.5051, 0.5379, 0.3443], ["O", 0.0239, 0.5659, 0.3078], ["Ho", 0.0969, 0.1799, 0.4555], ["O", 0.2909, 0.5993, 0.3443], ["Ho", 0.4295, 0.5268, 0.7009], ["Ho", 0.9971, 0.0228, 0.583], ["O", 0.3497, 0.4066, 0.6182], ["O", 0.5757, 0.0141, 0.6938], ["O", 0.4377, 0.4473, 0.2421], ["O", 0.9432, 0.8921, 0.2908], ["Ho", 0.2244, 0.7534, 0.3286], ["Ho", 0.3614, 0.4057, 0.5262], ["O", 0.0718, 0.3224, 0.2739], ["O", 0.2947, 0.3725, 0.4385], ["Ho", 0.6804, 0.7774, 0.6413], ["O", 0.7005, 0.7819, 0.4021], ["Ho", 0.3716, 0.6373, 0.8248], ["Ho", 0.6404, 0.5703, 0.4136], ["Ho", 0.331, 0.1295, 0.3734], ["O", 0.9769, 0.5979, 0.5619], ["Ho", 0.1084, 0.8253, 0.4652], ["Ho", 0.2333, 0.5309, 0.4311], ["O", 0.8219, 0.7273, 0.7603], ["O", 0.2592, 0.5641, 0.6802], ["O", 0.7776, 0.5926, 0.3439], ["O", 0.3818, 0.1287, 0.643], ["Ho", 0.2925, 0.4218, 0.308], ["Ho", 0.5177, 0.3521, 0.6265], ["O", 0.9147, 0.3026, 0.5832], ["O", 0.8137, 0.7963, 0.5689], ["O", 0.5056, 0.2372, 0.3103], ["Ho", 0.7981, 0.6146, 0.5317], ["Ho", 0.8529, 0.4378, 0.6308], ["Ho", 0.5716, 0.0894, 0.3187], ["Ho", 0.3133, 0.9243, 0.8161], ["O", 0.7414, 0.1423, 0.258], ["Ho", 0.0943, 0.5749, 0.7273], ["Ho", 0.9835, 0.4307, 0.5088], ["O", 0.9163, 0.3396, 0.8697], ["Ho", 0.6077, 0.443, 0.2878], ["Ho", 0.7278, 0.5191, 0.7399], ["Ho", 0.8345, 0.1761, 0.4073], ["O", 0.1601, 0.2145, 0.766], ["O", 0.5509, 0.099, 0.5349], ["O", 0.4138, 0.7363, 0.437], ["O", 0.5941, 0.906, 0.5078], ["O", 0.5866, 0.7954, 0.8445], ["O", 0.3611, 0.9576, 0.3607], ["O", 0.786, 0.249, 0.4811], ["Ho", 0.9257, 0.8719, 0.381], ["Ho", 0.5032, 0.153, 0.7216], ["Ho", 0.7445, 0.2701, 0.814], ["O", 0.3085, 0.8383, 0.5972], ["O", 0.1037, 0.7467, 0.8037], ["O", 0.2232, 0.2093, 0.3212], ["Ho", 0.9092, 0.5287, 0.3877], ["O", 0.8826, 0.7557, 0.4602], ["Ho", 0.3965, 0.8023, 0.6742], ["O", 0.1469, 0.5002, 0.8029], ["O", 0.4953, 0.7368, 0.6051], ["O", 0.7586, 0.4823, 0.4535], ["O", 0.3071, 0.8816, 0.4914], ["Ho", 0.1485, 0.3906, 0.6179], ["O", 0.1376, 0.0154, 0.4237], ["H", 0.3956, 0.3819, 0.2131], ["H", 0.723, 0.087, 0.2259], ["H", 0.4708, 0.8319, 0.2517], ["H", 0.2019, 0.8999, 0.2413], ["H", 0.2217, 0.2886, 0.9057], ["H", 0.3663, 0.1287, 0.9018], ["H", 0.6488, 0.7616, 0.8417], ["H", 0.2815, 0.7276, 0.9194]]}, "definitions": "The barrier for holes is the channel's valence edge less the insulator's, and that for electrons is the insulator's conduction edge less the channel's. By our own rule, the glass's valence edge passes over one filled level for every 20 anions, which in oxides usually puts it 0.2 to 0.7 eV under the highest, and with nitrogen can put it further. Its conduction edge passes over up to as many empty levels that are spread over fewer than ten atoms.", "run_times": ["r²SCAN and HSE06 on the channel in our DFT code, 2 runs (3 to 12 atoms): 24 to 45 s each on 16 vCPUs (AMD EPYC, Intel Xeon).", "melt, quench and vibrations of the glass with PET-MAD, 6 runs (95 atoms): 888 to 1,069 s each on 4 vCPUs (Intel Xeon).", "r²SCAN relaxation of the glass in our DFT code, 6 runs (95 atoms): 86 to 418 s each on 16 vCPUs (AMD EPYC).", "levels of the glass in our DFT code, once with HSE06 and twice with dielectric-dependent PBE0, 6 runs (95 atoms): 182 to 625 s each on 16 vCPUs (AMD EPYC, Intel Xeon).", "melt and quench of the film with PET-MAD, 16 runs (127 atoms): 2,087 to 2,541 s each on 4 vCPUs (AMD EPYC).", "relaxation of the sheet on the film with PET-MAD and D3, 16 runs (163 atoms): 475 to 734 s each on 4 vCPUs (AMD EPYC).", "r²SCAN+rVV10 relaxation of the stack in our DFT code, 16 runs (163 atoms): 100 to 213 s each on 16 vCPUs (AMD EPYC, Intel Xeon)."]}